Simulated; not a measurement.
{"formula": "SrPtGa3", "space_group": "I4mm", "property": "Bader charges", "method": {"name": "r²SCAN, with Bader's analysis of the density", "program": "our DFT code", "known_error": "In our tests on over 100 crystals, our DFT code's and VASP's mean charges of an element differed by 0.01 e in the median, and by about 0.3 e at most, in perchlorates, where our DFT code's match a calculation with all the electrons."}, "notes": ["Sites are numbered by element in the order of the structure's list, and are given only where an element's atoms differ by 0.05 e or more.", "A Bader charge is not an oxidation state: in a salt it's usually smaller, and in an alloy it also counts how the atoms share the space.", "Our own script averages the atoms' charges, and gives any maximum of the density on a bond between two like atoms of a non-metal or metalloid to those atoms.", "Electrons between the atoms, as in an electride, count as an atom's unless the density has a maximum there.", "The values leave out spin–orbit coupling."], "values": {"mean_charges_e": {"Sr": 1.4, "Pt": -1.43, "Ga": 0.01}, "charges_of_unlike_sites_e": {"Ga1": -0.29, "Ga2": 0.16}, "mean_basin_volumes_Å3": {"Sr": 18.5, "Pt": 27.2, "Ga": 18.8}}, "structure": {"cell": {"a": 4.378, "c": 10.663}, "sites": [["Sr", "2a", 0, 0, 0], ["Pt", "2a", 0, 0, 0.3696], ["Ga", "2a", 0, 0, 0.6042], ["Ga", "4b", 0, 0.5, 0.2506]], "relaxed_in": "r²SCAN", "starting_structure": "a calculated one from the Alexandria database"}, "ground_state": {"method": "r²SCAN", "program": "our DFT code", "energy_above_hull_meV_per_atom": 22, "magnetic_order": "none"}, "notes_on_the_results": {"notes": ["The remaining notes are on the crystal's structure and ground state.", "The crystal lies 22 meV per atom above another structure of this formula, one built by analogy with a form of SrPdGa₃, in space group Cmcm."]}, "run_times": {"this_property": ["Our DFT code, r²SCAN single point with Bader charges (5 atoms, 864 k-points): 24 s on 4 vCPUs (AMD EPYC)."]}}